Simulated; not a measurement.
{"formula": "FeO", "space_group": "C2/m", "property": "electronic permittivity and Born charges", "method": {"name": "HSE06 perturbation theory, with the ions held, on the structure from r²SCAN+U (U = 2.5 eV on Fe), in its magnetic order", "program": "dft", "known_error": "In our tests of HSE06 on 15 magnetic insulators, beside four in which it gave no value or didn't finish, the electronic permittivity was typically 6% from the measured one, and no crystal's mean error was much over 10%, except in two compounds of Eu, whose values were 20 and 51% too high."}, "notes": ["The indices and the reflectance, at normal incidence, hold well below the gap and above the vibrations, and the polarisability is by Clausius and Mossotti's relation. A single permittivity is a mean over directions, and the single index and the reflectance follow from the mean electronic permittivity. The principal indices are listed lowest first, and the birefringence is their spread.", "Tensors have x along a and y in the plane of a and b, and a Born tensor is that of the atom at its site's listed position, with a row for each direction of the field.", "The structure's stability wasn't tested in HSE06.", "The remaining notes are on the crystal's structure and ground state.", "A real form can lie above another if it is made at high pressure or temperature. DFT can also misrank two forms, as r²SCAN puts rutile above anatase, and hcp Co above bcc.", "In our tests on oxides, the gap in r²SCAN with a U missed measured ones by 0.5 eV on average, and was about as often too wide as too narrow.", "r²SCAN+U can choose the wrong magnetic order, or give one to a crystal that really has none.", "With a U, an order of the d orbitals can distort a crystal far more than it really does."], "caution": "The crystal's structure or ground state is in some doubt; see the notes after the results.", "values": {"electronic_permittivity": 4.77, "refractive_index": 2.18, "principal_refractive_indices": [2.161, 2.163, 2.226], "birefringence": 0.065, "reflectance_below_the_gap": 0.138, "electronic_polarisability_Å3_per_formula_unit": 2.76, "electronic_permittivity_tensor": [[4.86, 0, 0.13], [0, 4.68, 0], [0.13, 0, 4.77]], "born_charges_e": [{"site": "Fe", "mean": 2.36, "tensor": [[2.45, 0, 0.3], [0, 2.17, 0], [0.28, 0, 2.46]]}, {"site": "O", "mean": -2.36, "tensor": [[-2.45, 0, -0.3], [0, -2.17, 0], [-0.28, 0, -2.46]]}]}, "measured": ["Measured on FeO (rocksalt, Fm-3m): electronic permittivity 9.6 (nonstoichiometric Fe1-xO, infrared).", "Measured on FeO (Fm-3m): electronic permittivity 11.13 (298 K, IR reflectivity).", "Measured on FeO (wüstite, Fm-3m): refractive index 2.32 (at 589 nm).", "Measured on FeO (rock salt, Fm-3m): refractive index 2.23."], "structure": {"cell": {"a": 5.113, "b": 3.202, "c": 3.185, "beta": 127.23}, "sites": [["Fe", "2a", 0, 0, 0], ["O", "2d", 0, 0.5, 0.5]], "relaxed_in": "r²SCAN+U (U = 2.5 eV on Fe)", "starting_structure": "a measured one from the Crystallography Open Database"}, "ground_state": {"method": "r²SCAN+U", "program": "dft", "energy_above_hull_meV_per_atom": 28, "magnetic_order": "antiferromagnetic"}, "notes_on_the_results": {"notes": ["The remaining notes are on the crystal's structure and ground state.", "The crystal's structure is within 0.1 Å of space group I4/mmm.", "The crystal's relaxation began in space group R-3m with 2 atoms in the primitive cell, and didn't keep that symmetry.", "Another structure of this formula, one from the Materials Project in space group C2/c, lies 10 meV per atom below the crystal.", "The lowest calculated mixture of competing phases rests on the fitted energy of Fe, with which that metal's compounds are usually off by 0.1 eV for each of its atoms, and seldom by over 0.3. Alloys and other metal-rich compounds of Fe are left out in r²SCAN+U, and one of them might lower the mixture."]}, "run_times": {"this_property": ["HSE06 single point (4 atoms, 108 k-points, spin-polarised): 44 s on 16 vCPUs (Intel Xeon).", "HSE06 DFPT permittivity and Born charges with their ground state (4 atoms, 108 k-points, 600-point k-mesh for the field's response in a reduced basis, 48-point k-mesh for the exact exchange in that response, spin-polarised): 5.8 min on 16 vCPUs (Intel Xeon).", "Together these used 1.7 vCPU-hours."]}}